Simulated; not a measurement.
{"stack_from_the_bottom_up": "Cu(111) | 3 atomic planes of Ta-terminated WC-type TaN(0001) | Cu(111)", "subject": "The electrical resistance and the adhesion of a thin crystalline layer between two conductors, as at the floor of a via in a chip's wiring.", "series": ["Conductors on both sides of 3 atomic planes of Ta-terminated WC-type TaN(0001) (what changes is the conductor, and with it the match of the lattices)", "Films of Ta-terminated WC-type TaN(0001) between two crystals of Cu(111) (what changes is the film's thickness)"], "method": {"structure": "Plane-wave PAW r²SCAN in our DFT code, at 0 K, with a smooth cutoff centred on 510 eV and no spin–orbit coupling. The slab has 49 atoms and 22 Å², with vacuum beyond it and a dipole correction. Its crystals share one plane lattice, at which each bulk was relaxed along the normal. Each lead's outer planes keep that bulk's spacing, and the upper ones move as one block. The rest was relaxed with 36 k-points in the plane and 0.2 eV of Gaussian smearing, without spin.", "search": "The learned potentials PET-MAD-XS and PET-MAD proposed forms, in 450 relaxations and short anneals. Those varied each crystal's translation and twin, and the number of each lead's atoms at its face (by whole formula units), which come from or go to its bulk. 2 of 2 independent searches ended within 0.01 J/m² of PET-MAD's lowest. r²SCAN relaxed 4 forms, and the lowest that kept both leads' crystals whole is given. The faces, their terminations and orientation, and the repeat were chosen, and not searched. The interfaces were kept sharp, so mixing and reaction weren't tried.", "resistance": "Landauer transmission at zero bias between two semi-infinite perfect crystals, from plane-wave PAW DFT in our DFT code, in r²SCAN, PBEsol and LAK (the meta-GGA of Lebeda, Aschebrock and Kümmel), all on one structure. The junction's potential comes from a slab of 89 atoms, with about 15 Å or more of each crystal, k-points that span 38 Å or more, a Gaussian smearing of 0.1 eV and no search for lower electronic states. Each crystal's potential comes from a bulk run of its own. The plane waves fade out smoothly around 510 eV in r²SCAN, 480 eV in PBEsol and 570 eV in LAK. The conductance per area, G, is averaged over the electrons' energies at 300 K, with the atoms at rest, and is summed over 244 inequivalent k-points in r²SCAN, on a fixed mesh of 22×22. With G₁ and G₂ the perfect crystals' ballistic conductances, the specific resistance is 1/G − (1/G₁ + 1/G₂)/2, a formula that takes the arriving electrons' directions to be randomised. 1 fΩ m² is 10⁻¹⁵ Ω m².", "adhesion": "The work of adhesion parts two materials. A bare lead is left with a perfect, pure face, for which any atoms come from or go to its bulk, and a film stays on its other side. The stack has the same layers from both ends, so only its upper side was parted. Each half keeps the stack's plane lattice, and was shaken and relaxed by r²SCAN, with no search for reconstructions. The energies are single points with 80 k-points and 0.15 eV of smearing, extrapolated to none, each with a search for lower electronic states, which tries other magnetic orders in r²SCAN only. PBEsol and RPBE use r²SCAN's structures, scaled evenly to their own mean volume of the two leads."}, "checks_and_errors": {"resistance": "This method missed its lab check. On sharp joins of 27 pairs of elemental metals, the main method differed from the resistances measured in cold, mostly sputtered multilayers by a factor of 1.8 on average, with 16 too high, and several off by over threefold. A magnet counted by a quarter of the sum of its two spins' resistances. Without the 4 pairs that mix most in those samples the mean factor was 1.6. Where two pairs' measurements differ by over 75%, it ordered them rightly 83% of the time. Through a layer of h-BN it was many orders of magnitude under the one measurement, whose transferred sheet may not have been in clean contact. We found no usable measurement for a conducting liner, a residue or a compound's join. As a second code, SIESTA with TBtrans repeated 88 of our smaller junctions in PBEsol, on the same structures and by the same formula. Of those, 53 had a liner or residue, and 81 were drawn at random. It gave no result on 2 more. It hadn't finished 2 more. Our DFT code's whole resistance differed from SIESTA's by a median 1.9%, and by at most 17%.", "adhesion": "Works of adhesion missed our lab check, on 12 similar pairs, nearly all with Cu. Clean cells at 0 K differed from the measurements, most of which were made hot, by 99% of their size on average (10 too high).", "our_tests_of_these_stacks": "In 12 stacks, longer leads with refined k-points moved the resistance by under 4%, but by 9% through graphene. In eight, denser k-points moved the work by under 1%. Relaxing 4 Å more of each lead moved the work by up to 3%, and the resistance by up to 4% in six joins and by 5, 9 and 21% through three crystalline films. In 11 such stacks drawn at random, a search of twice the effort from another seed found a form over 0.01 J/m² lower once, by 0.08 J/m². The match matters more: Mo(001) | TiN(001) | Mo(001) had about three times the resistance and twice the adhesion with Mo[100] along TiN[110], atom for atom, as with their cube axes aligned, at 8:9 cells.", "limits": "The film has no vacancies or grain boundaries, and its atoms are at rest, so it lacks a real film's own resistivity, and its resistance needn't rise with its thickness. A real liner is often amorphous, off its formula or oxidised. A small repeat has no widely spaced misfit dislocations, and fixes the crystals' orientation and strain."}, "layers_in_r²SCAN": {"lower Cu": {"crystal": "fcc", "surface_cells": 4, "principal_strains_in_the_plane_percent": [0.2, 0.2], "strain_along_the_normal_percent": -0.1}, "TaN": {"crystal": "WC type", "surface_cells": 3, "principal_strains_in_the_plane_percent": [-0.4, -0.4], "height_from_its_lowest_atom_to_its_highest_A": 2.88, "mean_and_largest_distance_of_an_atom_from_its_crystal's_site_A": [0.02, 0.03], "least_angle_between_its_closest_rows_of_metal_atoms_and_those_of_the_crystal_below_deg": 30}, "upper Cu": {"crystal": "fcc", "surface_cells": 4, "principal_strains_in_the_plane_percent": [0.2, 0.2], "strain_along_the_normal_percent": -0.1, "least_angle_between_its_closest_rows_of_metal_atoms_and_those_of_the_crystal_below_deg": 30, "orientation": "the lower lead's, turned by 180° about the normal"}, "atoms_added_to_the_lower_and_the_upper_lead's_perfect_face": [0, 0]}, "resistance": {"by_method": {"r²SCAN": {"specific_resistance_fOhm_m2": 1.91, "conductance_per_fOhm_m2": 0.3573, "perfect_crystal's_ballistic_conductance_per_fOhm_m2": 1.12, "percent_of_channels_reflected": 68.1, "change_in_the_resistance_on_every_other_k_point_percent": -3.2}, "PBEsol": {"specific_resistance_fOhm_m2": 1.69, "conductance_per_fOhm_m2": 0.387, "perfect_crystal's_ballistic_conductance_per_fOhm_m2": 1.12, "percent_of_channels_reflected": 65.4, "change_in_the_resistance_on_every_other_k_point_percent": -3.9}, "LAK": {"specific_resistance_fOhm_m2": 2.14, "conductance_per_fOhm_m2": 0.3298, "perfect_crystal's_ballistic_conductance_per_fOhm_m2": 1.12, "percent_of_channels_reflected": 70.5, "change_in_the_resistance_on_every_other_k_point_percent": -2.3}}, "range_across_methods_as_percent_of_their_mean": 23.5, "what_it_adds_to_a_via_of_10_by_10_nm_in_r²SCAN_ohm": 19.1}, "adhesion": {"TaN | upper Cu": {"work_of_adhesion_J_m2": {"r²SCAN": 3.91, "PBEsol": 4.09, "RPBE": 3.21}, "work_functions_of_the_parted_faces_in_r²SCAN_eV": {"lower half": 5.08, "upper half": 4.84}}}, "other_low_forms": [{"r²SCAN_energy_over_the_given_form_J_m2": 0.008, "r²SCAN_specific_resistance_fOhm_m2": 1.84}], "bonds_and_charges_in_r²SCAN": {"lower Cu | TaN": {"spacing_of_the_two_first_layers_A": 2.31, "their_ranges_of_heights_A": [0.05, 0.0], "pairs_of_the_two_materials": {"Cu-N": {"shortest_A": 3.8}, "Cu-Ta": {"shortest_A": 2.54, "within_3.32_A": {"per_nm2": 54.0, "mean_A": 2.91}}}, "atoms_at_the_interface": {"lower Cu": {"Cu": {"atoms": 4, "mean_bader_charge_e": -0.2}}, "TaN": {"Ta": {"atoms": 3, "mean_bader_charge_e": 1.11}}}}, "TaN | upper Cu": {"spacing_of_the_two_first_layers_A": 2.31, "their_ranges_of_heights_A": [0.0, 0.05], "pairs_of_the_two_materials": {"N-Cu": {"shortest_A": 3.82}, "Ta-Cu": {"shortest_A": 2.54, "within_3.32_A": {"per_nm2": 54.0, "mean_A": 2.91}}}, "atoms_at_the_interface": {"TaN": {"Ta": {"atoms": 3, "mean_bader_charge_e": 1.11}}, "upper Cu": {"Cu": {"atoms": 4, "mean_bader_charge_e": -0.2}}}}, "the leads' deeper relaxed planes": {"lower Cu": {"Cu": {"atoms": 8, "mean_bader_charge_e": 0.0}}, "upper Cu": {"Cu": {"atoms": 8, "mean_bader_charge_e": 0.0}}}, "net_bader_charge_e_per_nm2": {"lower Cu": -3.7, "TaN": 7.4, "upper Cu": -3.7}}, "notes": ["r²SCAN found moments of up to 0.4 μB in the lower half, counting the slab's far faces. The other methods' single points lost them, so those moments may be an artefact of r²SCAN."], "structure": {"about": "The relaxed slab. Its first 8 atoms and its next 8 are perfect crystal, which the lower and the upper lead continue.", "cell_A": [[5.0667, 0.0, 0.0], [-2.5333, 4.3879, 0.0], [0.0, 0.0, 38.0]], "atoms_A": [["Cu", 0.0, 2.925, 8.562], ["Cu", 1.267, 0.731, 8.562], ["Cu", 2.533, 2.925, 8.562], ["Cu", 3.8, 0.731, 8.562], ["Cu", -1.267, 3.657, 6.5], ["Cu", 0.0, 1.463, 6.5], ["Cu", 1.267, 3.657, 6.5], ["Cu", 2.533, 1.463, 6.5], ["Cu", 1.236, 3.697, 28.469], ["Cu", 2.502, 1.503, 28.469], ["Cu", -1.298, 3.697, 28.469], ["Cu", -0.031, 1.503, 28.469], ["Cu", 2.502, 0.04, 30.531], ["Cu", 1.236, 2.234, 30.531], ["Cu", 5.036, 0.04, 30.531], ["Cu", 3.769, 2.234, 30.531], ["Cu", 3.876, 0.857, 14.751], ["Cu", 2.352, 2.899, 14.751], ["Cu", 1.346, 0.567, 14.765], ["Cu", -0.01, 2.907, 14.804], ["Cu", 2.528, 1.444, 12.686], ["Cu", 1.235, 3.67, 12.677], ["Cu", 0.036, 1.453, 12.681], ["Cu", -1.287, 3.604, 12.682], ["Cu", 1.268, 2.192, 10.615], ["Cu", -0.011, 4.38, 10.615], ["Cu", 3.8, 2.177, 10.616], ["Cu", 2.532, 4.38, 10.621], ["Ta", -1.692, 2.929, 17.076], ["Ta", 0.8, 4.366, 17.077], ["Ta", 0.801, 1.487, 17.079], ["N", 1.651, 0.002, 18.516], ["N", 4.196, 1.459, 18.515], ["N", 1.662, 2.933, 18.516], ["Ta", 3.332, 2.905, 19.953], ["Ta", 3.335, 0.027, 19.954], ["Ta", 0.84, 1.464, 19.955], ["Cu", -0.203, 1.475, 22.275], ["Cu", -1.22, 3.819, 22.275], ["Cu", 2.503, 1.473, 22.228], ["Cu", 1.324, 3.522, 22.276], ["Cu", 3.742, 2.243, 24.351], ["Cu", 5.035, 0.019, 24.346], ["Cu", 1.221, 2.175, 24.352], ["Cu", 2.541, 0.024, 24.349], ["Cu", 2.494, 2.955, 26.416], ["Cu", 3.773, 0.767, 26.415], ["Cu", -0.03, 2.954, 26.41], ["Cu", 1.238, 0.752, 26.416]]}, "run_times": ["r²SCAN relaxation of a bulk crystal, in our DFT code, 2 runs (1 to 2 atoms): 4 to 8 s each on 8 vCPUs (AMD EPYC).", "r²SCAN relaxation of the bulk crystals on their common plane lattice, in our DFT code (1 atoms): 34 s on 8 vCPUs (AMD EPYC).", "search for the stack's forms with the learned potentials PET-MAD-XS and PET-MAD, 2 runs (49 atoms): 281 to 400 s each on 16 vCPUs (AMD EPYC).", "r²SCAN relaxation of the stack, in our DFT code, 4 runs (49 atoms): 145 to 220 s each on 16 vCPUs (AMD EPYC).", "r²SCAN single point, in our DFT code, 4 runs (20 to 49 atoms): 197 to 1,227 s each on 16 vCPUs (AMD EPYC).", "r²SCAN relaxation of one of the parted halves, in our DFT code, 2 runs (20 to 29 atoms): 39 to 90 s each on 16 vCPUs (AMD EPYC).", "PBEsol relaxation of a bulk crystal, in our DFT code (1 atoms): 6 s on 8 vCPUs (AMD EPYC).", "PBEsol single point, in our DFT code, 2 runs (29 to 49 atoms): 16 to 23 s each on one H200.", "RPBE relaxation of a bulk crystal, in our DFT code (1 atoms): 6 s on 8 vCPUs (AMD EPYC).", "RPBE single point, in our DFT code, 2 runs (29 to 49 atoms): 19 to 21 s each on one H200.", "PBEsol single point, in our DFT code (20 atoms): 128 s on 16 vCPUs (AMD EPYC).", "RPBE single point, in our DFT code (20 atoms): 99 s on 16 vCPUs (AMD EPYC).", "r²SCAN transmission in our DFT code, 2 runs (89 atoms): 37 to 40 s each on one H200.", "PBEsol transmission in our DFT code (89 atoms): 32 s on one H200.", "LAK transmission in our DFT code (89 atoms): 44 s on one H200."]}